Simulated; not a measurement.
{"formula": "RhGa3", "space_group": "P4_2/mnm", "property": "phonon-limited electrical resistivity", "method": {"name": "An attempt at harmonic phonons and their coupling to the electrons by linear response in r²SCAN, without spin–orbit coupling", "program": "dft", "known_error": "In our tests, several metals that have been made had an imaginary phonon in PBEsol, and of the 48 that didn't, three had one in r²SCAN."}, "values": {"resistivity_300K_microohm_cm": null}, "structure": {"cell": {"a": 6.482, "c": 6.58}, "sites": [["Rh", "4f", 0.1597, 0.1597, 0], ["Ga", "4c", 0, 0.5, 0], ["Ga", "8j", 0.357, 0.357, 0.2489]], "relaxed_in": "r²SCAN", "starting_structure": "a calculated one from the Materials Project"}, "ground_state": {"method": "r²SCAN", "program": "dft", "energy_above_hull_meV_per_atom": 16, "magnetic_order": "none"}, "notes_on_the_results": {"notes": ["No value is given. In r²SCAN it has an imaginary harmonic phonon, of 3.5i meV at q = (0.5, 0.5, 0) in the reciprocal axes of the cell that is given. The crystal may distort, or be held by its atoms' own motion, or the functional may be wrong. A mode this small can also come from too few k-points. Over the two modes of that frequency, Ga has 100% of the atoms' mean square displacement. That displacement is 54% along c and 46% in the plane of a and b. Of the mean square motion between Ga and its nearest neighbours (Rh and Ga), nearly all is across the bonds.", "The remaining notes are on the crystal's structure and ground state.", "Another structure of this formula, in space group Cmcm, lies 16 meV per atom below the crystal."]}, "run_times": {"this_property": ["r²SCAN single point, 2 runs (16 atoms): 7 s (36 k-points) and 20 s (320 k-points) on 4 vCPUs (AMD EPYC).", "r²SCAN relaxation (16 atoms, 128 k-points, 2 steps): 8 s on 16 vCPUs (AMD EPYC).", "r²SCAN DFPT electron–phonon coupling with its ground state, Boltzmann resistivity and Eliashberg equations, stopped early after an imaginary phonon (16 atoms, 108 k-points, 4-point q-mesh): 3.0 min on 60 vCPUs (Intel Xeon).", "Together these used 3.1 vCPU-hours."]}}